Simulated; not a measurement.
{"formula": "MnFeF5", "space_group": "C2/c", "property": "surface energy and band edges", "of": {"face": "(1 1 -2)", "termination": "2 F, with F at 0.63 Å beneath it as cut"}, "method": {"name": "r²SCAN+U (U = 1.7 eV on Mn and 2.5 eV on Fe) on a slab, with HSE06 for the band edges that are marked so", "program": "dft", "known_error": "Magnets with a gap are untested, and on ten faces of other crystals ionisation energies were on average 0.8 eV too low in r²SCAN and 0.4 eV off in HSE06, and up to 1.7 and 1.1 too low. No slab in those tests had a U."}, "notes": ["The slab was started in the crystal's magnetic order, and no other was tried at the face.", "The band edges are the crystal's own, and leave out the face's states in the gap.", "The moments are sizes, for each element's outermost atoms, however deep those lie. Each is within a sphere whose radius is about 0.4 of its atom's shortest bond, so a change in that bond at the face changes the value by that alone.", "The cut breaks 7.0 Mn–F (2.12 to 2.48 Å) and 3.5 Fe–F (1.98 Å) bonds per nm², for the two new faces together.", "With a U, the d or f electrons at a face may have several states, and no other was sought.", "The slab is bare and stoichiometric. A learned potential (PET-OMat) chose its cut and starting positions, from which r²SCAN+U relaxed it, with its middle held. A reconstruction may have been missed.", "The remaining notes are on the crystal's structure and ground state.", "A non-collinear magnetic order, of which none was calculated, may be lower.", "In our tests on five chlorides and bromides, the gap in r²SCAN with a U was up to 1.5 eV too narrow. We have tested no fluoride, whose gap may be several eV too narrow.", "r²SCAN+U can choose the wrong magnetic order, or give one to a crystal that really has none."], "structure": {"cell": {"a": 8.672, "b": 6.299, "c": 7.5, "beta": 115.89}, "sites": [["Mn", "4e", 0, 0.4653, 0.25], ["Fe", "4a", 0, 0, 0], ["F", "4e", 0, 0.1034, 0.25], ["F", "8f", 0.0216, 0.2998, 0.9613], ["F", "8f", 0.242, 0.0367, 0.6308]], "relaxed_in": "r²SCAN+U (U = 1.7 eV on Mn and 2.5 eV on Fe)", "starting_structure": "a calculated one from the Alexandria database", "slab": {"atoms": 84, "thickness_A": 19.3, "surface_cell": {"a": 5.36, "b": 10.69, "gamma": 86.4}}}, "values": {"surface_energy_J_per_m2": 0.4, "ionisation_energy_eV": 7.04, "electron_affinity_eV": 5.34, "ionisation_energy_hse06_eV": 7.75, "electron_affinity_hse06_eV": 5.05, "gap_at_face_eV": 1.58, "empty_surface_states_below_conduction_bottom_eV": 0.12, "tensile_surface_stress_averaged_over_directions_N_per_m": 1.4, "outer_atoms_move_out_from_slab_middle_A": {"F": {"least": -0.16, "greatest": -0.01}}, "moment_within_spheres_of_topmost_atoms_μB": {"Mn": 4.15, "Fe": 4.0}, "their_moment_within_spheres_in_the_crystal_μB": {"Mn": 4.14, "Fe": 4.04}}, "ground_state": {"method": "r²SCAN+U", "program": "dft", "energy_above_hull_meV_per_atom": 17, "magnetic_order": "ferrimagnetic"}, "run_times": {"this_property": ["The learned potential PET-OMat, first guess at the structure, which DFT may not use (14 atoms): 8 s on 4 vCPUs (AMD EPYC).", "The learned potential PET-OMat, screening and relaxations of candidate slabs, 4 runs: from 1.7 min (at most 96 atoms, 1 face) to 8.1 min (at most 96 atoms, 15 faces) on 16 vCPUs, summing to 16 min.", "r²SCAN+U relaxation in a fixed cell, 6 runs (spin-polarised, cell with vacuum): from 37 s (42 atoms, 9 k-points, 6 steps) to 3.4 min (126 atoms, 6 k-points, 6 steps) on 16 vCPUs (AMD EPYC), summing to 8.9 min.", "r²SCAN+U single point, 9 runs (spin-polarised): from 15 s (14 atoms, 104 k-points) to 2.1 min (126 atoms, 8 k-points, cell with vacuum) on 16 vCPUs, summing to 7.8 min.", "r²SCAN+U single point, 2 runs (14 atoms, spin-polarised): 13 s (64 k-points) and 16 s (60 k-points) on 4 vCPUs (AMD EPYC).", "r²SCAN+U single point with band energies, 3 runs (spin-polarised, cell with vacuum): from 2.4 min (84 atoms, 8 k-points, bands at 22 k-points) to 5.9 min (126 atoms, 8 k-points, bands at 14 k-points) on 16 vCPUs (AMD EPYC), summing to 11 min.", "r²SCAN+U single point with band energies (14 atoms, 45 k-points, bands at 1 k-point, spin-polarised): 6 s on 4 vCPUs (AMD EPYC).", "HSE06 single point with band energies (14 atoms, 45 k-points, bands at 3 k-points, spin-polarised): 26 s on 16 vCPUs (AMD EPYC).", "HSE06 single point, 2 runs (spin-polarised, cell with vacuum): 3.2 min (56 atoms, 6 k-points) and 3.6 min (84 atoms, 2 k-points) on 16 vCPUs (AMD EPYC).", "Together these used 13 vCPU-hours.", "These runs were for 3 cuts of its faces together."]}}